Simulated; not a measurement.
{"formula": "Sr4Sb2S", "space_group": "Cmce", "property": "refractive index and optical absorption", "method": {"name": "r²SCAN+rVV10 by independent particles, moved to HSE06's gap, without excitons, local fields, phonons or spin–orbit coupling", "program": "dft", "known_error": "In our tests on 54 crystals with direct gaps over 1.2 eV, it missed the refractive index measured below the gap by 3% on average, while Abbe numbers were about a quarter too high, and absorption near the edge was often only half the measured."}, "notes": ["If p, d or f levels of Sb form a band edge, spin–orbit coupling mixes them, which can shrink the spread between polarisations.", "The onsets share the error of HSE06's gap. In our tests on 150 semiconductors to which it gave 1 to 4 eV, HSE06 missed the measured gap by 0.3 eV on average, and was up to about 1 eV too narrow in ionic ones.", "The remaining notes are on the crystal's structure and ground state.", "The gap in r²SCAN+rVV10 is typically 20 to 30% too narrow, by our tests.", "With spin–orbit coupling a gap in r²SCAN+rVV10 is usually too narrow, so it needn't be nearer the real one than the gap without."], "caution": "Some of these results are doubtful; see the notes after them.", "structure": {"cell": {"a": 7.477, "b": 16.619, "c": 8.2}, "sites": [["Sr", "8e", 0.25, 0.022, 0.25], ["Sr", "8f", 0, 0.1793, 0.9169], ["Sb", "8f", 0, 0.1322, 0.528], ["S", "4a", 0, 0, 0]], "relaxed_in": "r²SCAN+rVV10", "starting_structure": "a calculated one from the Alexandria database"}, "values": {"refractive_index_at_long_wavelengths": 2.74, "electronic_permittivity": 7.53, "refractive_index_at_589_nm": 3.86, "refractive_index_at_589_nm_by_polarisation": {"along a": 3.87, "along b": 3.47, "along c": 4.19}, "birefringence_at_long_wavelengths": 0.15, "birefringence_at_589_nm": 0.721, "abbe_number": null, "onset_of_direct_absorption_at_1_per_μm_eV": 1.81, "onset_above_band_gap_eV": 0.19, "onset_of_direct_absorption_at_10_per_μm_eV": 2.09, "direct_absorption_at_589_nm_per_μm": 12, "efficiency_of_an_ideal_solar_cell_0.5_μm_thick_by_direct_absorption_percent": 24.8}, "ground_state": {"method": "r²SCAN+rVV10", "program": "dft", "energy_above_hull_meV_per_atom": 78, "magnetic_order": "none"}, "notes_on_the_results": {"notes": ["Every transition is moved up by 0.18 eV, which makes the least direct gap 1.62 eV, as in HSE06. That is also its band gap.", "The transition across r²SCAN+rVV10's least direct gap, at Γ, is allowed: its Kane energy 2|p|²/m is 1.16 eV, as a mean over polarisations (0.00 along a, 3.5 along b and 0.00 along c).", "Some polarisation reaches 1 per μm at 1.67 eV, and at 1.98 eV all of them do, a spread of 0.31 eV. By axis, it is first reached at 1.98 eV along a, 1.67 eV along b and 1.87 eV along c.", "Up to 9 eV, the mean ε₂, smoothed by 0.1 eV, has peaks of 11 at 3.0 eV and 8.7 at 3.9 eV.", "Light of 589 nm lies above the direct gap, so the index there is the real part of a complex one, which we haven't tested and which can change fast with the wavelength. The mean index doesn't rise from 656 nm to 486, where it is 3.44 and 3.28, so it has no Abbe number.", "Sunlight (AM1.5G) offers 24.7 mA/cm² above the band gap of 1.62 eV, of which a film 500 nm thick on a mirror, with no reflection at its front, absorbs 20.4. With only the radiative loss of a perfect absorber with that gap, a film's efficiency would be 24.8%.", "Spin–orbit coupling, which is left out, narrows the least direct gap by 0.14 eV, and may move the onsets by as much."]}, "run_times": {"this_property": ["HSE06 single point with band energies (14 atoms, 36 k-points, bands at 4 k-points): 24 s on 32 vCPUs (AMD EPYC).", "r²SCAN+rVV10 single point with independent-particle optics (14 atoms, 36 k-points, 203 bands, k·p interpolation between the k-points): 2.2 min on 4 vCPUs (AMD EPYC).", "r²SCAN+rVV10 single point with independent-particle optics (14 atoms, 36 k-points, 1 k-point for the optics, 64 empty bands): 45 s on 4 vCPUs (AMD EPYC).", "Together these used 25 vCPU-minutes."]}}